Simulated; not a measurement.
{"formula": "La3Bi2Se", "space_group": "Immm", "property": "relaxed structure and formation energy", "method": {"name": "r²SCAN+rVV10", "program": "dft"}, "notes": ["A learned potential took the relaxation's first steps, and DFT finished it. No distortion of lower symmetry was looked for, except any that an order of spins or orbitals brings, so the crystal may be unstable against one.", "The values with spin–orbit coupling rest on a further run, with no atom moved. All the others leave it out.", "The hull is built from a list of measured and predicted phases of these elements, in the same method. Most of those were relaxed by a learned potential and then loosely by DFT, which in a few left the potential's cell as it was.", "Without spin–orbit coupling, which lowers free atoms of Tl, Pb, Bi and Po, the cohesive energy is too high.", "The states at the Fermi level are averaged over about 0.1 eV.", "A label such as La1 counts that element's sites, in the structure's order.", "The formation energy is relative to double hcp La, rhombohedral Bi and trigonal Se."], "caution": "Some of these results are doubtful; see the notes after them.", "values": {"formation_energy_eV_per_atom": -1.609, "energy_above_hull_meV_per_atom": 19, "cohesive_energy_eV_per_atom": 5.02, "band_gap_eV": 0.0, "states_at_fermi_level_per_eV_per_atom": 0.36, "unenhanced_sommerfeld_coefficient_mJ_per_K2_per_mol_of_atoms": 0.85, "density_g_per_cm3": 7.52, "volume_Å3_per_atom": 33.6, "magnetic_order": "none", "formation_energy_with_spin_orbit_eV_per_atom": -1.6, "band_gap_with_spin_orbit_eV": 0.0, "states_at_fermi_level_with_spin_orbit_per_eV_per_atom": 0.37, "dimensions_of_bonding": 3, "is_polar": false, "nearest_neighbours_Å": {"La–Se": 3.15, "La–Bi": 3.24}, "neighbours": {"La1": "2 Se at 3.24 Å and 4 Bi at 3.25 Å", "La2": "2 Se at 3.15 Å and 4 Bi (2 at 3.24 and 2 at 3.27 Å)", "Bi": "6 La (2 at 3.24, 2 at 3.25 and 2 at 3.27 Å) [octahedron]", "Se": "6 La (4 at 3.15 and 2 at 3.24 Å) [SeLa₆ octahedron, angles 87 to 93°]"}, "lowest_mixture_of_other_formulas": [{"formula": "LaBi", "space_group": "Fm-3m", "share_of_atoms": 0.667, "formation_energy_eV_per_atom": -1.305, "structure_is_from": "the Materials Project"}, {"formula": "LaSe", "space_group": "Fm-3m", "share_of_atoms": 0.333, "formation_energy_eV_per_atom": -2.274, "structure_is_from": "the Materials Project"}], "energy_above_that_mixture_meV_per_atom": 19}, "structure": {"cell": {"a": 4.563, "b": 6.47, "c": 13.658}, "sites": [["La", "2a", 0, 0, 0], ["La", "4i", 0, 0, 0.3415], ["Bi", "4j", 0.5, 0, 0.1696], ["Se", "2d", 0.5, 0, 0.5]], "relaxed_in": "r²SCAN+rVV10", "before_relaxation": {"source": "a guess, made by putting other elements into a known structure and scaling its cell", "space_group": "Immm", "cell": {"a": 4.589, "b": 6.478, "c": 13.722}, "sites": [["La", "2a", 0, 0, 0], ["La", "4i", 0, 0, 0.3326], ["Bi", "4j", 0.5, 0, 0.1665], ["Se", "2d", 0.5, 0, 0.5]]}}, "notes_on_the_results": {"notes": ["Another structure of this formula, one from OQMD in space group P-3m1, lies 2 meV per atom below the crystal, which counts as a tie, and has nearly the same volume.", "No lower state came from starting with parallel spins."], "on_the_method": {"known_error": "On compounds with a large volume per atom in our tests, it missed measured formation enthalpies by 0.06 eV per atom and volumes by 1.7% on average. Its competing phases and elements may have used any of our builds. Put on one zero, their energies agreed within 0.13 meV per atom in nine of ten, but about one magnetic run in fifty ended in another state."}}, "run_times": {"relaxation_and_ground_state": ["The learned potential PET-MAD, first guess at the structure, which DFT may not use (6 atoms): 11 s on 4 vCPUs (AMD EPYC).", "r²SCAN+rVV10 single point, 5 runs (6 atoms): from 9 s (160 k-points, light settings) to 28 s (480 k-points) on 4 vCPUs, summing to 76 s.", "r²SCAN+rVV10 relaxation (6 atoms, 192 k-points, 5 steps): 10 s on 16 vCPUs (Intel Xeon).", "r²SCAN+rVV10 single point with band energies (6 atoms, 240 k-points, bands at 193 k-points): 14 s on 16 vCPUs (Intel Xeon).", "r²SCAN+rVV10 single point with density of states (6 atoms, 135 k-points, 1,080-point k-mesh for the density of states): 6 s on 16 vCPUs (AMD EPYC).", "r²SCAN+rVV10+SOC single point with density of states (6 atoms, 135 k-points, 1,080-point k-mesh for the density of states): 31 s on 16 vCPUs (Intel Xeon).", "Together these used 22 vCPU-minutes."]}}